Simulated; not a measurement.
{"formula": "LiYSiO4", "space_group": "Pnma", "property": "Bader charges", "method": {"name": "r²SCAN, with Bader's analysis of the density", "program": "our DFT code", "known_error": "In our tests on over 100 crystals, our DFT code's and VASP's mean charges of an element differed by 0.01 e in the median, and by about 0.3 e at most, in perchlorates, where our DFT code's match a calculation with all the electrons."}, "notes": ["A Bader charge is not an oxidation state: in a salt it's usually smaller, and in an alloy it also counts how the atoms share the space.", "Our own script averages the atoms' charges, and gives any maximum of the density on a bond between two like atoms of a non-metal or metalloid to those atoms.", "The remaining notes are on the crystal's structure and ground state.", "The gap in r²SCAN is typically 20 to 30% too narrow, by our tests."], "caution": "The crystal's structure or ground state is in some doubt; see the notes after the results.", "values": {"mean_charges_e": {"Li": 0.91, "Y": 2.3, "Si": 3.3, "O": -1.63}, "mean_basin_volumes_Å3": {"Li": 3.3, "Y": 12.7, "Si": 2.8, "O": 16.2}}, "structure": {"cell": {"a": 10.787, "b": 6.33, "c": 4.902}, "sites": [["Li", "4a", 0, 0, 0], ["Y", "4c", 0.2218, 0.25, 0.4659], ["Si", "4c", 0.4148, 0.25, 0.9059], ["O", "4c", 0.0528, 0.25, 0.7243], ["O", "4c", 0.4062, 0.25, 0.2332], ["O", "8d", 0.1594, 0.5484, 0.2649]], "relaxed_in": "r²SCAN", "starting_structure": "a calculated one from the Materials Cloud three-dimensional crystals database, as copied in the data set Massive Atomic Diversity"}, "ground_state": {"method": "r²SCAN", "program": "our DFT code", "energy_above_hull_meV_per_atom": 16, "magnetic_order": "none"}, "notes_on_the_results": {"notes": ["The remaining notes are on the crystal's structure and ground state.", "The crystal lies 16 meV per atom above another structure of this formula, one from the Materials Project in space group P2_1/c."]}, "run_times": {"this_property": ["Our DFT code, r²SCAN single point with Bader charges (28 atoms, 120 k-points): 12 s on 16 vCPUs (AMD EPYC)."]}}